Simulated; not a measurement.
{"formula": "TlAgCoCl4", "space_group": "I-4", "property": "relaxed structure and formation energy", "method": {"name": "r²SCAN+U+rVV10 (U = 2.3 eV on Co)", "program": "our DFT code", "known_error": "On oxides and halides with a U in our tests, it missed measured formation enthalpies by 0.03 eV per atom and volumes by 2% on average. Its competing phases and elements may have used any of our builds. Put on one zero, their energies agreed within 0.13 meV per atom in nine of ten, but about one magnetic run in fifty ended in another state."}, "notes": ["A learned potential took the relaxation's first steps, and DFT finished it. No distortion of lower symmetry was looked for, except any that an order of spins or orbitals brings, so the crystal may be unstable against one.", "The values with spin–orbit coupling rest on a further run, with no atom moved and the spins started along c. All the others leave it out. In our tests on six compounds, our DFT code and VASP differed by 0.01 eV per atom on average in the coupling's effect on the formation energy.", "The hull is built from a list of measured and predicted phases of these elements, in the same method. Most of those were relaxed by a learned potential and then loosely by DFT, which in a few left the potential's cell as it was.", "The energies of the metals with a U, and of O₂, F₂ and Cl₂, each have a shift that is fitted to measured formation enthalpies.", "The formation energy is relative to hcp Tl, fcc Ag, Co's fitted energy and Cl₂'s fitted energy.", "Our list of phases has no other structure of this formula, so none was compared.", "In our tests on five chlorides and bromides, the gap in r²SCAN with a U was up to 1.5 eV too narrow.", "r²SCAN+U+rVV10 can choose the wrong magnetic order, or give one to a crystal that really has none."], "caution": "Some of these results are doubtful; see the notes after them.", "values": {"formation_energy_eV_per_atom": -0.88, "energy_above_hull_meV_per_atom": 94, "band_gap_eV": 2.62, "gap_is_direct": false, "least_direct_gap_eV": 2.76, "density_g_per_cm3": 4.24, "volume_Å3_per_atom": 28.67, "magnetic_order": "ferromagnetic", "kind_of_order_is_decided_in_this_method": false, "net_moment_μB_per_formula_unit": 3.0, "formation_energy_with_spin_orbit_eV_per_atom": -0.853, "band_gap_with_spin_orbit_eV": 2.59, "dimensions_of_bonding": 3, "is_polar": false, "nearest_neighbours_Å": {"Co–Cl": 2.3, "Ag–Cl": 2.57, "Tl–Cl": 3.12}, "neighbours": {"Tl": "8 Cl (4 at 3.12 and 4 at 3.52 Å)", "Ag": "4 Cl at 2.57 Å [AgCl₄ tetrahedron, angles 101 to 128°]", "Co": "4 Cl at 2.30 Å [CoCl₄, with angles of 96 and 141°]", "Cl": "1 Co at 2.30 Å, 1 Ag at 2.57 Å (Co–Cl–Ag 115°) and 2 Tl at 3.12 and 3.52 Å"}, "shortest_distances_of_other_pairs_Å": {"Tl–Ag": 3.8}, "lowest_mixture_of_other_formulas": [{"formula": "TlCoCl3", "space_group": "Pnma", "share_of_atoms": 0.714, "formation_energy_eV_per_atom": -1.117, "structure_is_by_analogy": true}, {"formula": "AgCl", "space_group": "Fm-3m", "share_of_atoms": 0.286, "formation_energy_eV_per_atom": -0.617, "structure_is_from": "the Materials Project"}], "energy_above_that_mixture_meV_per_atom": 94}, "structure": {"cell": {"a": 7.271, "c": 7.593}, "sites": [["Tl", "2a", 0, 0, 0], ["Ag", "2b", 0, 0, 0.5], ["Co", "2c", 0, 0.5, 0.25], ["Cl", "8g", 0.1784, 0.2615, 0.3507]], "relaxed_in": "r²SCAN+U+rVV10 (U = 2.3 eV on Co)", "before_relaxation": {"source": "a calculated one from the Alexandria database", "space_group": "I-4", "cell": {"a": 7.141, "c": 9.308}, "sites": [["Tl", "2a", 0, 0, 0], ["Ag", "2b", 0, 0, 0.5], ["Co", "2c", 0, 0.5, 0.25], ["Cl", "8g", 0.1638, 0.2739, 0.3647]]}}, "notes_on_the_results": {"notes": ["The lowest orders that were compared lie within 1 meV per magnetic atom of each other, so in this method the crystal would order only below about 10 K, if at all, unless other pairs of spins couple more strongly.", "The crystal's relaxation moved far from the starting structure.", "Through its 8 Cl, Tl shares edges with 2 Ag and 4 Co, and corners with 8 Tl and 4 Ag. Through its 4 Cl, Ag shares edges with 2 Tl, and corners with 4 Tl and 4 Co. Through its 4 Cl, Co shares edges with 4 Tl, and corners with 4 Ag.", "The magnetic order is undecided, since the lowest states are too close to rank with confidence.", "The gap depends on the order: in r²SCAN+U+rVV10 and on the same k-points, another state, with opposed spins and no net moment, has a gap that is 0.12 eV wider.", "Occupations of the d shells' natural orbitals, out of 1 for each spin, with U = 2.3 eV on Co: Co, majority 1.00 × 3, 0.99 × 2 and minority 0.99 × 2, 0.18, 0.07 × 2.", "The electrons with a U may settle in several states, and this is the lowest that a search found in this cell.", "The band gap runs from the top of the valence bands at Γ in the majority spin to the bottom of the conduction bands at the zone-boundary point k = (0.5, 0.5, 0) in the other. The least direct gap within one spin lies at the zone-boundary point k = (0, 0, 1). Here k is in the reciprocal axes of the conventional cell."]}, "run_times": {"relaxation_and_ground_state": ["The learned potential PET-OMat, first guess at the structure, which DFT may not use (7 atoms): 8 s on 4 vCPUs (Intel Xeon).", "Our DFT code, r²SCAN+U+rVV10 single point, 13 runs (spin-polarised): from 10 s (7 atoms, 3×3×3 k-mesh, light settings) to 43 s (14 atoms, 16 k-points, light settings) on 4 vCPUs (Intel Xeon), summing to 5.3 min.", "Our DFT code, r²SCAN+U+rVV10 single point, 2 runs (14 atoms, spin-polarised, light settings): 21 s (48 k-points) and 31 s (64 k-points) on 16 vCPUs (Intel Xeon).", "Our DFT code, r²SCAN+U+rVV10 search for the lowest filling of the orbitals, 2 runs (7 atoms, 16 k-points, spin-polarised, light settings): 19 to 69 s each on 4 vCPUs (Intel Xeon).", "Our DFT code, r²SCAN+U+rVV10 relaxation, 4 runs (spin-polarised): from 13 s (7 atoms, 4×4×4 k-mesh, 2 steps) to 33 s (14 atoms, 96 k-points, 2 steps) on 16 vCPUs (Intel Xeon), summing to 90 s.", "Our DFT code, r²SCAN+U+rVV10 single point (7 atoms, 3×3×3 k-mesh, light settings): 15 s on 4 vCPUs (Intel Xeon).", "Our DFT code, r²SCAN+U+rVV10 single point with band energies (7 atoms, 192 k-points, bands at 43 k-points, spin-polarised): 14 s on 16 vCPUs (Intel Xeon).", "Our DFT code, r²SCAN+U+rVV10 single point with band energies, 2 runs (7 atoms, spin-polarised): 41 s (3×3×3 k-mesh, bands at 14 k-points) and 77 s (192 k-points, bands at 11 k-points) on 4 vCPUs (Intel Xeon).", "Our DFT code, r²SCAN+U+rVV10+SOC single point with band energies (7 atoms, 3×3×3 k-mesh, bands at 14 k-points): 11 s on 16 vCPUs (Intel Xeon).", "Together these used 81 vCPU-minutes."]}}